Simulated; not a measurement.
{"material": "amorphous SiO₂/largely crystalline HfO₂ with an oxide layer of 75% Ba and 25% Tb", "family": "dipole layers between amorphous silica and largely crystalline hafnia", "design": {"dopant": "Tb", "codopant": "Ba", "share": 75}, "added_cations_1e14_per_cm2": {"Ba": 5.44, "Tb": 1.81}, "method": "Learned potentials made this structure. NEP89 quenched the two films, and PET-MAD relaxed them, and then, with every mass set to 25 u, melted the middle of the stack at 5000 K, held it at 3200 K for 4.5 ps, cooled it to 1400 K in 9 ps and then to 100 K, and relaxed it. r²SCAN in our DFT code at 500 eV (PAW, Γ point, dipole correction) then relaxed it for up to 12 steps, towards 0.12 eV/Å. Atoms tagged 0 stayed where the potentials put them, and those tagged 2 moved as one body. The undoped stacks' and crystalline oxides' values were calculated beforehand in our DFT code, with the same PAW files. A threshold shift is the vacuum step of a blank, which is the same stack with a layer of HfO₂, less this stack's. The learned potential is poor for open 4f shells, so it melted Y in place of Tb, and only the DFT relaxation tells the two apart. There Tb is trivalent, with its 4f electrons held in the core, so their levels are left out of the gap.", "check_against_measurements": "This method missed its check: for six elements, differences between mean shifts were 0.32 V off, where 0.25 was allowed and predicting no change gives 0.44. That supports a large change's direction, and not its size. The other quantities are unchecked. No measured shift was compared for Ba. No measured shift was compared for Tb.", "limits": "There is no silicon channel, gate metal or fixed charge, and the layer was put at the interface by hand. The potentials have no explicit long-range electrostatics. PET-MAD's energies favour large dipoles more than r²SCAN's do, so it probably exaggerates differences between layers. The slab's free faces can set its gap. The melt's height is fixed by an assumed volume for each oxide, which the added thickness mostly repeats.", "note": "This is one small glass. Its step scatters from glass to glass by 0.6 to 1.2 V, depending on the layer, so only the mean of many is a prediction. A state's shares are as our DFT code divides it among the atoms, and another division would give other shares.", "caution": "Some of these results are doubtful; see the notes after them.", "zero_of_the_shifts": "The blank only adds HfO₂ to HfO₂, which should shift nothing, yet its vacuum step lies 0.26 ± 0.05 V from that of the stack with no layer, for an unknown cause. So the zero of these shifts is unsure by about that much, and those from the blank were mostly more negative than the measured ones.", "threshold_shift_of_all_cells_V": {"mean": -1.059, "standard_error": 0.084, "cells": 127, "mean_from_the_stack_with_no_layer": -0.798}, "r2SCAN": {"vacuum_step_hafnia_less_silica_eV": -1.054, "slab_gap_eV": 3.955, "highest_filled_state_shares": {"O": 0.91, "Si": 0.0, "Hf": 0.01, "Ba": 0.05, "Tb": 0.02}, "lowest_empty_state_shares": {"O": 0.57, "Si": 0.05, "Hf": 0.1, "Ba": 0.23, "Tb": 0.05}, "threshold_shift_V": 0.17, "largest_force_left_eV_per_angstrom": 0.064, "dopants": {"Ba": {"effective_coordination_number": 4.72, "oxygen_bond_angstrom": 2.652, "share_of_its_oxygens_on_Si": 0.58, "share_of_its_oxygens_on_Hf": 0.5}, "Tb": {"effective_coordination_number": 4.78, "oxygen_bond_angstrom": 2.234, "share_of_its_oxygens_on_Si": 0.6, "share_of_its_oxygens_on_Hf": 0.4}}, "Si_O_Si_bridges": 41, "oxygens_on_one_Si": 14, "O_O_bonds": 0}, "structure_from_the_learned_potentials": {"cell_angstrom": [10.5, 10.5, 30.0], "elements": "O Si O O O O Si O O O Si O O Si O O Si Si Si O O Si O O O Si Si O Si O O O Si O O Si Si O O Si O Si O Si O O O O Si Si O O Si O O Si O O Si O O O O O O O Si O O O Si O O O Hf O O O O O Hf O O Hf O O Hf O O O Hf O O O Hf O O O Hf O Hf O O O O O O O O O O O Hf O O Hf Hf Hf O O Hf O O Hf Hf Hf Hf Hf Hf Hf O O O Hf Hf Hf O O O O O O Hf O Ba O Ba O O Ba Ba O Ba O O Ba O O Tb O Tb", "tags": "01001000101100110111010010110011010010011000100000010010000101110110111111221222111211221221211221211122211212222211212222212122211111112111121211111111111111111", "positions_angstrom": [[7.891, 5.193, 6.614], [9.342, 1.844, 10.838], [6.822, 0.282, 8.344], [1.609, 0.13, 8.295], [1.908, 1.636, 10.537], [0.536, 1.276, 6.173], [8.693, 3.921, 7.278], [8.406, 7.182, 8.316], [4.145, 2.711, 10.082], [0.491, 7.145, 8.208], [8.958, 4.616, 10.381], [7.883, 1.936, 10.124], [2.058, 3.404, 5.664], [9.74, 7.282, 9.254], [9.872, 5.996, 10.385], [7.234, 7.067, 10.594], [4.563, 2.6, 8.553], [4.141, 7.256, 12.03], [3.235, 2.178, 11.263], [7.505, 4.706, 11.15], [5.439, 8.671, 8.047], [7.994, 8.394, 11.124], [3.94, 5.146, 5.526], [1.858, 6.798, 5.935], [2.58, 5.244, 10.128], [4.308, 0.776, 6.224], [6.295, 5.798, 10.869], [2.869, 6.701, 12.841], [6.03, 9.64, 9.198], [7.02, 7.79, 6.141], [7.074, 9.498, 10.427], [5.388, 1.468, 15.885], [7.302, 1.797, 8.61], [9.478, 8.476, 10.318], [4.41, 7.724, 5.78], [0.564, 7.515, 6.612], [0.865, 4.229, 15.707], [9.622, 7.086, 5.984], [4.414, 2.258, 5.476], [4.612, 1.936, 17.197], [9.432, 0.994, 12.14], [1.221, 1.483, 9.097], [6.127, 2.892, 8.651], [3.434, 6.524, 6.262], [3.937, 0.92, 12.082], [3.928, 3.719, 7.598], [5.436, 10.142, 5.867], [4.317, 1.161, 7.816], [8.194, 6.815, 6.735], [3.628, 3.622, 6.009], [8.135, 2.38, 7.326], [4.634, 8.802, 12.45], [0.884, 2.815, 6.593], [3.536, 6.479, 7.871], [10.174, 1.379, 9.506], [1.424, 10.497, 6.673], [8.848, 4.271, 8.839], [2.868, 0.084, 5.936], [5.616, 8.594, 6.431], [9.82, 3.476, 11.161], [0.703, 9.109, 6.354], [0.906, 2.605, 15.647], [4.551, 3.537, 17.463], [4.701, 10.093, 10.029], [10.112, 3.799, 6.505], [5.418, 6.182, 12.211], [3.763, 6.068, 9.437], [1.507, 2.741, 8.11], [5.295, 5.407, 9.658], [8.193, 8.445, 12.7], [3.828, 9.876, 11.383], [3.963, 7.391, 10.407], [2.885, 8.609, 20.254], [5.125, 9.125, 19.238], [10.124, 0.703, 22.995], [8.376, 10.087, 22.708], [10.086, 1.038, 20.947], [6.624, 9.765, 24.52], [8.375, 7.363, 22.516], [8.372, 2.113, 22.509], [10.184, 4.797, 18.773], [3.287, 3.432, 20.014], [5.186, 1.288, 18.636], [4.873, 8.617, 24.097], [10.11, 6.057, 20.805], [6.545, 0.884, 20.827], [1.372, 8.619, 24.101], [1.372, 4.84, 22.711], [4.349, 6.166, 18.663], [4.873, 10.088, 22.706], [8.373, 3.364, 24.095], [2.376, 9.225, 17.578], [8.374, 4.838, 22.709], [2.305, 4.804, 16.347], [8.537, 7.327, 20.391], [3.124, 2.072, 24.464], [3.128, 7.323, 24.473], [8.459, 3.847, 18.749], [6.623, 5.952, 23.0], [10.223, 3.479, 20.499], [9.905, 10.241, 19.416], [9.982, 9.729, 17.489], [4.871, 4.84, 22.709], [6.62, 7.324, 24.468], [6.622, 2.072, 24.462], [3.107, 6.155, 20.958], [1.251, 3.469, 18.547], [4.869, 7.364, 22.513], [3.2, 0.958, 20.793], [4.871, 2.114, 22.509], [10.12, 2.071, 24.467], [1.373, 10.089, 22.708], [3.123, 0.703, 22.994], [1.37, 7.366, 22.518], [7.298, 7.034, 16.013], [8.351, 2.577, 20.347], [8.375, 8.616, 24.099], [2.956, 4.664, 18.305], [3.122, 9.765, 24.521], [1.37, 2.116, 22.511], [4.872, 3.364, 24.094], [10.125, 9.763, 24.524], [10.12, 7.321, 24.477], [1.423, 7.239, 20.407], [10.123, 5.954, 23.002], [1.419, 2.316, 20.299], [1.371, 3.366, 24.097], [6.625, 0.701, 22.993], [3.122, 5.954, 23.001], [6.734, 10.362, 18.817], [7.199, 9.659, 16.995], [1.742, 10.212, 14.852], [6.519, 3.53, 20.45], [8.651, 8.136, 16.971], [4.658, 7.339, 20.254], [4.976, 2.358, 20.496], [6.622, 4.512, 24.522], [6.616, 6.645, 20.627], [10.369, 8.572, 20.403], [0.713, 4.911, 14.188], [8.904, 6.681, 18.474], [10.122, 4.512, 24.524], [3.247, 10.17, 18.988], [3.121, 4.512, 24.524], [8.668, 6.07, 14.186], [2.334, 9.436, 11.326], [1.872, 7.559, 15.767], [8.062, 9.062, 19.541], [10.165, 4.827, 16.657], [3.128, 1.862, 14.484], [6.529, 9.769, 14.524], [9.838, 7.892, 15.433], [0.356, 9.579, 12.779], [1.436, 6.122, 18.734], [1.246, 0.676, 19.062], [6.606, 5.182, 17.789], [8.385, 1.118, 18.92], [2.854, 3.284, 12.353], [1.653, 5.039, 12.06], [3.141, 1.266, 17.29], [1.092, 0.546, 16.66]]}, "structure_after_r2SCAN": {"cell_angstrom": [10.5, 10.5, 30.0], "elements": "O Si O O O O Si O O O Si O O Si O O Si Si Si O O Si O O O Si Si O Si O O O Si O O Si Si O O Si O Si O Si O O O O Si Si O O Si O O Si O O Si O O O O O O O Si O O O Si O O O Hf O O O O O Hf O O Hf O O Hf O O O Hf O O O Hf O O O Hf O Hf O O O O O O O O O O O Hf O O Hf Hf Hf O O Hf O O Hf Hf Hf Hf Hf Hf Hf O O O Hf Hf Hf O O O O O O Hf O Ba O Ba O O Ba Ba O Ba O O Ba O O Tb O Tb", "tags": "01001000101100110111010010110011010010011000100000010010000101110110111111221222111211221221211221211122211212222211212222212122211111112111121211111111111111111", "positions_angstrom": [[7.891, 5.193, 6.614], [9.341, 1.842, 10.833], [6.822, 0.282, 8.344], [1.609, 0.13, 8.295], [1.894, 1.652, 10.538], [0.536, 1.276, 6.173], [8.693, 3.921, 7.278], [8.406, 7.182, 8.316], [4.164, 2.671, 10.081], [0.491, 7.145, 8.208], [8.948, 4.615, 10.376], [7.88, 1.944, 10.125], [2.058, 3.404, 5.664], [9.74, 7.282, 9.254], [9.861, 5.998, 10.388], [7.21, 7.072, 10.57], [4.563, 2.6, 8.553], [4.103, 7.209, 12.0], [3.241, 2.148, 11.249], [7.501, 4.712, 11.149], [5.439, 8.671, 8.047], [7.989, 8.389, 11.101], [3.94, 5.146, 5.526], [1.858, 6.798, 5.935], [2.595, 5.164, 10.051], [4.308, 0.776, 6.224], [6.286, 5.795, 10.851], [2.829, 6.639, 12.792], [6.03, 9.64, 9.198], [7.02, 7.79, 6.141], [7.076, 9.506, 10.426], [5.501, 1.326, 15.724], [7.302, 1.797, 8.61], [9.472, 8.481, 10.302], [4.41, 7.724, 5.78], [0.564, 7.515, 6.612], [0.904, 4.101, 15.562], [9.622, 7.086, 5.984], [4.414, 2.258, 5.476], [4.734, 1.806, 17.038], [9.45, 0.997, 12.135], [1.221, 1.483, 9.097], [6.127, 2.892, 8.651], [3.434, 6.524, 6.262], [3.911, 0.875, 12.053], [3.928, 3.719, 7.598], [5.436, 10.142, 5.867], [4.317, 1.161, 7.816], [8.194, 6.815, 6.735], [3.628, 3.622, 6.009], [8.135, 2.38, 7.326], [4.575, 8.756, 12.417], [0.884, 2.815, 6.593], [3.536, 6.479, 7.871], [10.169, 1.392, 9.493], [1.424, 10.497, 6.673], [8.848, 4.271, 8.839], [2.868, 0.084, 5.936], [5.616, 8.594, 6.431], [9.816, 3.48, 11.152], [0.703, 9.109, 6.354], [0.921, 2.48, 15.488], [4.67, 3.411, 17.263], [4.698, 10.067, 10.025], [10.112, 3.799, 6.505], [5.398, 6.156, 12.19], [3.768, 6.024, 9.41], [1.507, 2.741, 8.11], [5.309, 5.389, 9.629], [8.2, 8.412, 12.67], [3.788, 9.838, 11.352], [3.937, 7.343, 10.383], [2.998, 8.46, 20.04], [5.249, 8.975, 19.026], [10.244, 0.557, 22.786], [8.496, 9.94, 22.499], [10.198, 0.886, 20.742], [6.744, 9.618, 24.311], [8.495, 7.217, 22.307], [8.492, 1.967, 22.3], [10.294, 4.653, 18.628], [3.406, 3.285, 19.814], [5.329, 1.155, 18.448], [4.993, 8.471, 23.888], [10.23, 5.904, 20.59], [6.677, 0.752, 20.623], [1.493, 8.473, 23.892], [1.492, 4.694, 22.502], [4.466, 6.029, 18.446], [4.993, 9.941, 22.497], [8.493, 3.218, 23.886], [2.544, 9.094, 17.354], [8.494, 4.692, 22.5], [2.384, 4.625, 16.155], [8.65, 7.191, 20.188], [3.245, 1.926, 24.256], [3.248, 7.177, 24.264], [8.572, 3.707, 18.581], [6.744, 5.806, 22.791], [10.339, 3.322, 20.327], [10.014, 10.079, 19.229], [10.121, 9.528, 17.312], [4.991, 4.693, 22.5], [6.74, 7.178, 24.259], [6.742, 1.926, 24.254], [3.225, 6.006, 20.744], [1.36, 3.321, 18.372], [4.99, 7.218, 22.304], [3.324, 0.815, 20.592], [4.991, 1.967, 22.3], [10.24, 1.924, 24.259], [1.493, 9.942, 22.499], [3.243, 0.557, 22.785], [1.49, 7.22, 22.31], [7.398, 6.887, 15.815], [8.465, 2.414, 20.15], [8.495, 8.47, 23.89], [3.061, 4.516, 18.118], [3.242, 9.619, 24.312], [1.49, 1.969, 22.302], [4.992, 3.218, 23.886], [10.245, 9.617, 24.315], [10.241, 7.175, 24.268], [1.546, 7.092, 20.205], [10.243, 5.808, 22.794], [1.535, 2.155, 20.1], [1.492, 3.22, 23.888], [6.745, 0.555, 22.784], [3.242, 5.808, 22.792], [6.862, 10.216, 18.626], [7.352, 9.496, 16.824], [1.895, 10.142, 14.68], [6.633, 3.388, 20.261], [8.786, 7.974, 16.738], [4.778, 7.192, 20.037], [5.097, 2.219, 20.3], [6.742, 4.366, 24.314], [6.727, 6.503, 20.405], [10.487, 8.41, 20.197], [0.725, 4.803, 14.065], [9.011, 6.557, 18.275], [10.243, 4.365, 24.316], [3.371, 10.017, 18.795], [3.241, 4.366, 24.316], [8.718, 5.942, 13.972], [2.296, 9.411, 11.236], [1.994, 7.397, 15.591], [8.158, 8.952, 19.437], [10.237, 4.718, 16.521], [3.215, 1.904, 14.427], [6.518, 9.674, 14.425], [9.951, 7.757, 15.186], [0.359, 9.534, 12.767], [1.556, 5.983, 18.523], [1.366, 0.498, 18.885], [6.734, 5.047, 17.599], [8.515, 0.969, 18.705], [2.898, 3.282, 12.316], [1.608, 4.965, 11.971], [3.252, 1.166, 17.141], [1.184, 0.424, 16.494]]}, "notes_on_the_results": {"known_limit": "Where our DFT code holds a lanthanide's 4f shell in the core, it uses pslibrary's PAW files with an added f projector. That projector was set by agreement with VASP, so a repeat in VASP isn't wholly independent. "}, "run_times": ["melt and quench of 2 cells with the learned potential PET-MAD, 64 runs (161 atoms): 2,252 to 5,806 s each on 4 vCPUs (AMD EPYC, Intel Xeon).", "r²SCAN relaxation in our DFT code, 127 runs (161 atoms): 147 to 1,047 s each on 16 vCPUs (AMD EPYC, Intel Xeon).", "HSE06 single point in our DFT code, 4 runs (161 atoms): 501 to 868 s each on 16 vCPUs (AMD EPYC, Intel Xeon)."]}